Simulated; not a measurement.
{"formula": "Ca3PbH2", "space_group": "Cmcm", "property": "phonon spectrum", "method": {"name": "harmonic phonons by finite displacements in r²SCAN", "program": "The DFT code for the forces and phonopy 4.13 for the interpolation, with our own scripts for the force constants and sums", "known_error": "In our tests of r²SCAN on insulators without moments, the highest optical frequency at Γ, without any longitudinal shift, was typically 1.3% from the measured one (91 crystals) and the entropy at 298 K 1.2% (62), with nine in ten within about 6 and 4%, but one soft polar mode was 30% too low."}, "notes": ["The force constants are from frozen waves at 6 distinct wavevectors, on a superlattice that is at least 10 Å across.", "The LO–TO splitting is from Born charges and ε∞ found by perturbation theory with r²SCAN.", "The optical frequencies at Γ are without the shift of the longitudinal modes.", "The sums over the modes are given whether or not the crystal survives to each temperature, and leave out anharmonicity and thermal expansion.", "An instability between the calculated wavevectors could be missed, as could a weak one to a uniform strain.", "The Debye temperature is that of a Debye spectrum with the same mean frequency, and can lie far from the usual one, which rests on the sound waves.", "The dispersion's lines are in the reciprocal axes of the conventional cell, and run from Γ up to the wave that doubles the primitive cell. A point with * is interpolated, which is least sure for the lowest branches, and can make a real mode imaginary. At ζ = 0 the longitudinal modes have their shift for that direction.", "Wavevectors q are in the reciprocal axes of the conventional cell. After ≡ comes the shortest equivalent one.", "The vibrations are calculated without spin–orbit coupling, which can shift them with such heavy atoms.", "The remaining notes are on the crystal's structure and ground state.", "The ground state's two gaps alone don't show whether spin–orbit coupling has inverted the bands.", "Without spin–orbit coupling, the gap in r²SCAN of a compound of Pb, Bi or Po can be far wider than the real one, as it is in PbTe and Bi₂Te₃.", "With spin–orbit coupling a gap in r²SCAN is usually too narrow, unless the bands are inverted, so it needn't be nearer the real one than the gap without."], "values": {"has_imaginary_modes": false, "highest_frequency_cm-1": 1118, "optical_frequencies_at_gamma_cm-1": [46, 56, 71, 72, 82, 82, 111, 119, 129, 130, 138, 147, 164, 165, 165, 180, 185, 228, 229, 239, 251, 874, 879, 915, 928, 935, 948, 949, 952, 1014, 1057, 1092, 1114], "highest_longitudinal_frequency_at_gamma_cm-1": 1118, "frequencies_at_zone_boundary_cm-1": {"q = (1, 0, 0) ≡ (0, 1, 0)": [16, 54, 58, 59, 64, 64, 67, 72, 95, 116, 129, 149, 154, 155, 159, 168, 170, 176, 188, 195, 196, 223, 224, 226, 873, 875, 925, 926, 932, 948, 951, 1012, 1015, 1088, 1090, 1110], "q = (1/2, 1/2, 0)": [37, 39, 52, 55, 60, 64, 80, 88, 89, 105, 111, 134, 143, 158, 159, 164, 165, 174, 188, 191, 200, 225, 238, 246, 874, 876, 928, 929, 933, 949, 950, 997, 1013, 1062, 1092, 1114], "q = (1, 0, 1/2)": [45, 45, 48, 48, 79, 79, 89, 89, 104, 104, 128, 128, 136, 136, 153, 153, 173, 173, 207, 207, 208, 208, 227, 227, 911, 911, 936, 936, 942, 942, 1019, 1019, 1022, 1022, 1053, 1053], "q = (1/2, 1/2, 1/2)": [47, 47, 56, 56, 76, 76, 80, 80, 106, 106, 118, 118, 141, 141, 147, 147, 168, 168, 185, 185, 232, 232, 239, 239, 908, 908, 926, 926, 944, 944, 1021, 1021, 1029, 1029, 1058, 1058], "q = (0, 0, 1/2)": [53, 53, 55, 55, 78, 78, 80, 80, 94, 94, 113, 113, 145, 145, 153, 153, 162, 162, 171, 171, 220, 220, 252, 252, 905, 905, 928, 928, 940, 940, 1026, 1026, 1033, 1033, 1060, 1060]}, "dispersion_cm-1": {"(ζ, 0, 0)": {"ζ = 0": [0, 0, 0, 46, 56, 71, 72, 82, 103, 111, 128, 129, 130, 138, 147, 164, 165, 165, 180, 185, 228, 229, 241, 251, 874, 879, 915, 928, 935, 948, 949, 1014, 1016, 1057, 1092, 1114], "ζ = 1/2*": [33, 50, 51, 51, 60, 68, 79, 88, 88, 103, 121, 132, 142, 145, 164, 165, 166, 167, 187, 190, 213, 225, 232, 246, 874, 877, 925, 928, 933, 950, 965, 977, 1013, 1067, 1091, 1113], "ζ = 1": [16, 54, 58, 59, 64, 64, 67, 72, 95, 116, 129, 149, 154, 155, 159, 168, 170, 176, 188, 195, 196, 223, 224, 226, 873, 875, 925, 926, 932, 948, 951, 1012, 1015, 1088, 1090, 1110]}, "(0, ζ, 0)": {"ζ = 0": [0, 0, 0, 46, 56, 71, 72, 82, 106, 111, 119, 129, 131, 138, 147, 164, 165, 165, 180, 185, 229, 231, 239, 251, 874, 879, 915, 928, 935, 949, 952, 1014, 1037, 1057, 1092, 1118], "ζ = 1/2*": [26, 38, 44, 46, 55, 63, 69, 81, 103, 114, 125, 129, 132, 156, 156, 166, 171, 172, 175, 186, 221, 226, 232, 241, 873, 877, 920, 927, 933, 949, 951, 1013, 1027, 1073, 1090, 1113], "ζ = 1": [16, 54, 58, 59, 64, 64, 67, 72, 95, 116, 129, 149, 154, 155, 159, 168, 170, 176, 188, 195, 196, 223, 224, 226, 873, 875, 925, 926, 932, 948, 951, 1012, 1015, 1088, 1090, 1110]}, "(0, 0, ζ)": {"ζ = 0": [0, 0, 0, 46, 56, 71, 72, 82, 82, 119, 129, 130, 130, 138, 147, 165, 165, 166, 180, 185, 228, 229, 239, 251, 879, 885, 915, 928, 935, 948, 952, 976, 1014, 1057, 1092, 1114], "ζ = 1/4*": [40, 43, 52, 54, 63, 72, 74, 74, 82, 112, 118, 134, 134, 139, 142, 160, 163, 166, 170, 197, 204, 233, 249, 251, 894, 903, 912, 932, 942, 946, 962, 999, 1021, 1052, 1076, 1100], "ζ = 1/2": [53, 53, 55, 55, 78, 78, 80, 80, 94, 94, 113, 113, 145, 145, 153, 153, 162, 162, 171, 171, 220, 220, 252, 252, 905, 905, 928, 928, 940, 940, 1026, 1026, 1033, 1033, 1060, 1060]}}, "density_of_states": {"bin_width_cm-1": 100, "percent_of_modes": [24, 31, 11, 0, 0, 0, 0, 0, 3, 17, 12, 1]}, "mean_frequency_cm-1": 414, "mean_frequency_by_element_cm-1": {"Ca": 160, "Pb": 62, "H": 972}, "debye_temperature_of_the_mean_frequency_K": 795, "widest_gap_cm-1": 620, "branch_groups": [{"branches": 24, "range_cm-1": [0, 253], "kinetic_energy_percent": {"Ca": 75, "Pb": 25}}, {"branches": 12, "range_cm-1": [873, 1118], "kinetic_energy_percent": {"H": 99}}], "zero_point_energy_meV_per_atom": 77.0, "vibrational_free_energy_meV_per_atom": {"50 K": 76, "100 K": 72, "200 K": 56, "298 K": 31, "600 K": -77, "1000 K": -273}, "vibrational_entropy_J_per_K_mol_atoms": {"50 K": 4.2, "100 K": 10.9, "200 K": 20.6, "298 K": 27.2, "600 K": 41.1, "1000 K": 52.7}, "isochoric_heat_capacity_J_per_K_mol_atoms": {"50 K": 6.9, "100 K": 12.2, "200 K": 15.6, "298 K": 17.7, "600 K": 21.8, "1000 K": 23.6}, "isochoric_specific_heat_at_298_K_J_per_g_K": 0.322, "mean_on_site_force_constant_N_per_m": {"Ca": 76, "Pb": 54, "H": 57}, "rms_displacement_along_one_axis_at_298_K_Å": {"Ca": 0.121, "Pb": 0.113, "H": 0.154}, "rms_displacement_along_one_axis_at_0_K_Å": {"Ca": 0.057, "Pb": 0.038, "H": 0.135}, "rms_displacement_by_axis_at_298_K_Å": {"Ca": {"a": 0.125, "b": 0.132, "c": 0.107}, "Pb": {"a": 0.122, "b": 0.122, "c": 0.091}, "H": {"a": 0.153, "b": 0.159, "c": 0.15}}}, "structure": {"cell": {"a": 8.887, "b": 11.415, "c": 5.265}, "sites": [["Ca", "4c", 0, 0.1084, 0.25], ["Ca", "8g", 0.2033, 0.3893, 0.25], ["Pb", "4c", 0, 0.6929, 0.25], ["H", "8e", 0.1515, 0, 0]], "relaxed_in": "r²SCAN", "starting_structure": "a measured one from the Crystallography Open Database"}, "ground_state": {"method": "r²SCAN", "program": "dft", "energy_above_hull_meV_per_atom": 0, "magnetic_order": "none"}, "notes_on_the_results": {"notes": ["The zone's boundary is listed only where a wave doubles the cell. The softest mode there has 51% of its kinetic energy on Pb and 49% on Ca. Ca moves furthest."]}, "run_times": {"this_property": ["r²SCAN single point (12 atoms, 256 k-points): 26 s on 4 vCPUs (AMD EPYC).", "r²SCAN single point, 48 runs: from 15 s (12 atoms, 256 k-points) to 79 s (24 atoms, 128 k-points) on 16 vCPUs, summing to 29 min.", "r²SCAN DFPT permittivity and Born charges with their ground state (12 atoms, 175 k-points, further k-points of its own for the field's response): 60 s on 16 vCPUs (AMD EPYC).", "phonopy, phonon spectrum and thermal properties from given force constants (12 atoms): 2 s on 4 vCPUs (AMD EPYC).", "phonopy, phonon density of states from given force constants (12 atoms): 2 s on 4 vCPUs (AMD EPYC).", "phonopy, phonon dispersion from given force constants (12 atoms): 2 s on 4 vCPUs (AMD EPYC).", "Together these used 8.1 vCPU-hours."]}}